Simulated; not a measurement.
{"material": "amorphous ZrSiO₄", "defect": "electrons trapped by the film itself, singly and as a closed-shell pair", "method": "These results are calculated by density functional theory, in the hybrid HSE06 unless a key names another functional. The film is modelled by 6 periodic cells, with no surface, which were chosen from 8 for a low energy, a wide gap and few dangling bonds. First the learned potential PET-MAD-S 1.6 quenched them from the melt at about 70 K/ps, with springs to keep hot anions from pairing. r²SCAN then aged each by keeping whichever of over 100 local disturbances lowered it, and r²SCAN+rVV10 relaxed it to zero stress. Plain r²SCAN then relaxed its atoms once more. Each site is one cell, with the deepest trap that was found in it at each charge. A pair can lie elsewhere than a single carrier, or switch several bonds, so U needn't be one trap's. Our plane-wave PAW DFT code relaxed each charge at fixed volume and spin, first in r²SCAN (500 eV) from distorted starts and from the neighbouring charges' structures, and then in HSE06 (450 eV) from the best of those, at Γ. Spin–orbit coupling and zero-point motion are left out. Charged cells have Kumagai and Oba's correction, and vertical levels that of Gake et al., both in our own code, with the film's dielectric constants from perturbation theory in r²SCAN, at Γ in one to three of its cells.", "known_error": "In our tests, mostly on vacancies, H and main-group guests in oxides and nitrides, a site's thermodynamic level in HSE06 moved by 0.05 eV in VASP at the same structures (root mean square), by 0.2 in a cell four times as large, and by 0.2 with 60% more starts, which moved a mean of six sites by 0.1. Most hardly moved, and a few by 1 eV or more. Those starts moved HSE06's vertical levels by 0.4 eV, and formation energies in both HSE06 and r²SCAN by 0.2, apart from two sites in Si₃N₄. Where we compared them, HSE06's gaps of such cells lay from about 1.5 eV under measured ones (SiO₂ and AlN) to about 1 over (Nb₂O₅), so whether a level near an edge is in a real film's gap isn't settled.", "check_against_measurements": "In HSE06, eleven vertical levels in amorphous oxides were 0.9 eV from measured absorption, photoemission and detrapping energies (root mean square), which misses our bar of 0.6, though an absorption also has the attraction that these leave out. The error in a change was 1.2 eV, against 2.1 for predicting none. HSE06's thermodynamic levels in two silicate glasses failed against redox potentials in melts: under 80% of pairs were in order, and changes were worse than predicting none. A melt compensates each charge and these cells don't, and the errors follow the defect's charge, by about 1 eV for each unit.", "definitions": "A level is the Fermi level at which two relaxed charges are equal in energy, whatever barrier lies between them. A vertical level keeps the atoms of its first charge, and has no attraction between electron and hole. Each method's edges are its own highest filled and lowest empty levels of the same cell with nothing added. They can be tail states, and they and the film's own traps can lie on the miscoordinated atoms that a fast quench leaves. U is the level at which a charge gains an electron less that at which it loses one. A carrier counts as spread if under about half of it lies in a sphere of 15 atoms' volume. So small a cell can't hold a shallow, hydrogen-like state. A state with no unpaired electron is spin-restricted. Each method has its own state of each charge, which is the lowest that it found, except that one with a spread carrier has to be 0.7 eV lower to count. Charges that weren't tried can be lower, as the film itself can trap further carriers. A bond is any contact within 0.45 Å of the covalent radii's sum that no third atom bridges at over 80°. An atom's spin or share is that in its Voronoi cell.", "charges_tried": ["0", "−1", "−2"], "site": "5 of 6", "the_host_cells_atoms_by_number_of_bonds_in_r2scan": {"O": {"2": 34, "3": 36, "4": 2}, "Si": {"4": 16, "5": 2}, "Zr": {"5": 5, "6": 8, "7": 3, "8": 2}}, "structure_before_relaxing_made_from_the_r2scan_host": {"lattice_angstrom": [[11.803, -0.205, 0.02], [-0.202, 11.29, 0.054], [0.018, 0.055, 11.088]], "positions_angstrom": {"O1": [4.84, 5.66, 4.87], "O2": [3.04, 10.7, 7.77], "O3": [6.92, 8.67, 2.44], "O4": [7.75, 3.06, 1.81], "O5": [8.9, 2.7, 4.24], "O6": [6.62, 10.91, 5.34], "O7": [11.42, 4.5, 10.16], "O8": [1.6, 6.0, 0.35], "O9": [10.36, 0.57, 4.8], "O10": [9.71, 6.46, 0.41], "O11": [6.8, 9.79, 11.01], "O12": [1.65, 3.48, 7.23], "O13": [2.8, 0.0, 2.19], "O14": [5.56, 0.78, 7.35], "O15": [2.53, 6.04, 6.78], "O16": [4.6, 2.65, 2.06], "O17": [0.1, 8.46, 0.09], "O18": [9.66, 9.51, 0.78], "O19": [3.45, 1.85, 8.62], "O20": [-0.08, 5.3, 6.83], "O21": [6.94, 4.26, 6.98], "O22": [9.38, 7.53, 2.69], "O23": [0.31, 4.27, 1.89], "O24": [11.56, 6.36, 2.24], "O25": [3.39, 4.48, 8.83], "O26": [10.3, 9.24, 7.21], "O27": [2.0, 6.81, 2.85], "O28": [7.68, 6.57, 7.93], "O29": [9.44, 4.84, 2.73], "O30": [5.14, 10.77, 2.9], "O31": [6.4, 9.01, 8.49], "O32": [1.45, 2.07, 1.13], "O33": [4.17, 3.37, 6.58], "O34": [1.29, 8.64, 7.42], "O35": [7.67, 7.07, 4.68], "O36": [1.55, 6.72, 8.95], "O37": [10.91, 10.2, 9.64], "O38": [3.96, 11.21, 5.28], "O39": [0.97, 7.35, 5.25], "O40": [2.26, 9.11, 3.93], "O41": [5.67, 1.91, 4.82], "O42": [4.54, 7.78, 3.48], "O43": [0.74, 11.01, 5.52], "O44": [7.66, 1.37, 10.82], "O45": [4.85, 11.05, 9.63], "O46": [0.52, 0.98, 3.12], "O47": [11.47, 2.11, 9.38], "O48": [3.8, 9.2, 0.56], "O49": [2.64, 4.49, 2.29], "O50": [7.05, 4.51, 3.92], "O51": [8.62, 11.03, 8.54], "O52": [10.36, 7.45, 4.99], "O53": [7.32, 6.33, 1.58], "O54": [0.27, 10.95, 0.82], "O55": [6.78, 4.69, 9.61], "O56": [3.39, 8.17, 6.28], "O57": [9.96, 2.01, 0.9], "O58": [9.12, 4.36, 8.5], "O59": [11.32, 9.68, 3.53], "O60": [10.05, 2.44, 6.69], "O61": [8.86, 8.61, 9.33], "O62": [8.16, 0.5, 2.21], "O63": [6.96, 7.34, 10.33], "O64": [5.2, 5.21, 2.16], "O65": [3.73, 7.69, 8.8], "O66": [4.67, 6.9, 11.0], "O67": [8.72, 9.48, 4.32], "O68": [11.48, 2.94, 4.62], "O69": [10.67, 6.86, 8.58], "O70": [4.23, 4.42, 11.19], "O71": [2.75, 2.14, 4.15], "O72": [1.81, 4.79, 4.79], "Si73": [9.73, 9.84, 8.59], "Si74": [7.65, 4.94, 8.26], "Si75": [3.2, 3.25, 7.83], "Si76": [4.25, 0.46, 8.34], "Si77": [2.5, 7.51, 7.68], "Si78": [9.95, 6.15, 1.97], "Si79": [5.6, 0.52, 5.74], "Si80": [1.34, 0.57, 1.73], "Si81": [8.29, 3.77, 3.19], "Si82": [4.1, 4.13, 1.69], "Si83": [11.12, 9.65, 0.08], "Si84": [11.67, -0.24, 4.31], "Si85": [10.16, 2.16, 5.12], "Si86": [7.5, 7.87, 8.85], "Si87": [8.97, 7.92, 4.28], "Si88": [8.39, 1.69, 1.14], "Si89": [1.3, 5.62, 1.9], "Si90": [1.41, 4.88, 6.36], "Zr91": [2.38, 10.02, 6.02], "Zr92": [6.99, 11.2, 9.65], "Zr93": [3.08, 6.81, 4.72], "Zr94": [0.36, 8.09, 3.58], "Zr95": [11.3, 7.53, 6.87], "Zr96": [6.24, 6.6, 3.38], "Zr97": [5.0, 8.76, 10.14], "Zr98": [8.11, 8.26, 0.83], "Zr99": [10.86, 3.55, 8.13], "Zr100": [7.22, 10.44, 3.47], "Zr101": [1.23, 3.14, 3.44], "Zr102": [3.76, 9.4, 2.48], "Zr103": [5.73, 3.96, 5.52], "Zr104": [11.62, 2.78, 11.2], "Zr105": [4.21, 1.22, 3.32], "Zr106": [3.13, 5.95, 10.06], "Zr107": [11.59, 6.54, 10.23], "Zr108": [6.14, 5.48, 0.19]}}, "gap_in_hse06_ev": 5.63, "gap_in_r2scan_ev": 4.43, "levels": [{"charges": "0/−1", "above_valence_edge_in_hse06_ev": 4.99, "below_conduction_edge_in_hse06_ev": 0.64, "above_valence_edge_in_r2scan_ev": 4.21}, {"charges": "−1/−2", "above_valence_edge_in_hse06_ev": 5.81, "below_conduction_edge_in_hse06_ev": -0.19, "above_valence_edge_in_r2scan_ev": 4.86, "notes_on_hse06": ["Here it lies above the conduction edge, so charge −2 is at best metastable."]}, {"charges": "0/−2", "above_valence_edge_in_hse06_ev": 5.4, "below_conduction_edge_in_hse06_ev": 0.23, "above_valence_edge_in_r2scan_ev": 4.53}], "vertical_levels": [{"from_charge": "−1", "to_charge": "0", "above_valence_edge_in_hse06_ev": 4.0, "below_conduction_edge_in_hse06_ev": 1.62}, {"from_charge": "−2", "to_charge": "−1", "above_valence_edge_in_hse06_ev": 4.63, "below_conduction_edge_in_hse06_ev": 1.0}], "u_by_charge_in_hse06_ev": {"−1": 0.82}, "states_in_hse06": [{"charge": "0", "unpaired_electrons": 0, "lowest_of_the_charges_tried_at_fermi_levels": "below 4.99 eV", "unpaired_electrons_tried_in_either_method": [0], "starts": {"HSE06": 1, "r²SCAN": 2}, "largest_force_ev_per_angstrom": 0.015}, {"charge": "−1", "unpaired_electrons": 1, "carriers": "bound", "lowest_of_the_charges_tried_at_fermi_levels": "above 4.99 eV", "correction_included_in_hse06_ev": 0.16, "atoms_with_most_spin": [{"atom": "Zr97", "spin": 0.54, "bonds": "O at 2.02, O at 2.14, O at 2.16, O at 2.17, O at 2.28, O at 2.30 Å"}, {"atom": "Zr92", "spin": 0.18, "bonds": "O at 1.98, O at 1.98, O at 2.00, O at 2.13, O at 2.57 Å"}], "other_minima": [{"uncorrected_energy_over_this_in_hse06_ev": 0.16, "unpaired_electrons": 1}, {"uncorrected_energy_over_this_in_hse06_ev": 0.37, "unpaired_electrons": 1}, {"uncorrected_energy_over_this_in_hse06_ev": 1.04, "unpaired_electrons": 1}], "unpaired_electrons_tried_in_either_method": [1], "starts": {"HSE06": 6, "r²SCAN": 13}, "largest_force_ev_per_angstrom": 0.024, "relaxed_positions_of_atoms_that_moved_over_0.15_angstrom": {"O10": [9.81, 6.37, 0.46], "O11": [6.82, 9.64, 11.12], "O14": [5.48, 0.89, 7.24], "O31": [6.39, 8.84, 8.61], "O45": [4.88, 11.2, 9.58], "O48": [3.69, 9.1, 0.66], "O63": [7.35, 7.1, 10.4], "O66": [4.86, 6.92, 10.78], "Zr92": [7.0, 11.07, 9.76], "Zr97": [4.86, 8.97, 10.11]}}, {"charge": "−2", "unpaired_electrons": 0, "carriers": "bound", "correction_included_in_hse06_ev": 0.57, "trapped_pairs": [{"what": "a pair of electrons", "mainly_on": [{"atom": "Zr94", "share": 0.34, "bonds": "O at 1.98, O at 2.07, O at 2.17, O at 2.17, O at 2.23 Å"}, {"atom": "Zr102", "share": 0.3, "bonds": "O at 2.00, O at 2.09, O at 2.12, O at 2.18, O at 2.29, O at 2.85 Å"}]}], "unpaired_electrons_tried_in_either_method": [0], "starts": {"HSE06": 1, "r²SCAN": 15}, "largest_force_ev_per_angstrom": 0.036, "relaxed_positions_of_atoms_that_moved_over_0.15_angstrom": {"O2": [3.24, 10.61, 7.84], "O9": [10.42, 0.59, 4.95], "O16": [4.54, 2.51, 1.95], "O22": [9.36, 7.47, 2.83], "O25": [3.19, 4.42, 8.89], "O26": [10.43, 9.34, 7.19], "O27": [2.15, 6.78, 2.76], "O35": [7.43, 7.13, 4.68], "O39": [0.89, 7.44, 5.09], "O40": [2.47, 9.09, 4.18], "O43": [0.86, 11.09, 5.59], "O45": [5.01, 11.21, 9.63], "O48": [3.7, 9.26, 0.34], "O52": [9.93, 7.28, 5.37], "O59": [11.31, 9.69, 3.73], "O64": [5.24, 5.04, 2.14], "Si87": [8.82, 7.87, 4.39], "Zr94": [0.66, 8.36, 3.25], "Zr100": [7.08, 10.39, 3.45], "Zr102": [3.5, 9.25, 2.33], "Zr105": [4.16, 1.09, 3.26]}}]}